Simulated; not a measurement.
{"material": "amorphous SiO₂/largely crystalline HfO₂ with an oxide layer of 50% Dy and 50% Sm", "family": "dipole layers between amorphous silica and largely crystalline hafnia", "design": {"dopant": "Dy", "codopant": "Sm", "share": 50}, "added_cations_1e14_per_cm2": {"Dy": 3.63, "Sm": 3.63}, "method": "Learned potentials made this structure. NEP89 quenched the two films, and PET-MAD relaxed them, and then, with every mass set to 25 u, melted the middle of the stack at 5000 K, held it at 3200 K for 4.5 ps, cooled it to 1400 K in 9 ps and then to 100 K, and relaxed it. r²SCAN in our DFT code at 500 eV (PAW, Γ point, dipole correction) then relaxed it for up to 12 steps, towards 0.12 eV/Å. Atoms tagged 0 stayed where the potentials put them, and those tagged 2 moved as one body. The undoped stacks' and crystalline oxides' values were calculated beforehand in our DFT code, with the same PAW files. A threshold shift is the vacuum step of a blank, which is the same stack with a layer of HfO₂, less this stack's. The learned potential is poor for open 4f shells, so it melted Y in place of Dy, and only the DFT relaxation tells the two apart. There Dy is trivalent, with its 4f electrons held in the core, so their levels are left out of the gap. The learned potential is poor for open 4f shells, so it melted Y in place of Sm, and only the DFT relaxation tells the two apart. There Sm is trivalent, with its 4f electrons held in the core, so their levels are left out of the gap.", "check_against_measurements": "This method missed its check: for six elements, differences between mean shifts were 0.32 V off, where 0.25 was allowed and predicting no change gives 0.44. That supports a large change's direction, and not its size. The other quantities are unchecked. Measured with Dy alone, in other stacks: about −0.25 V from a 1 nm cap, of which an unknown share reached the interface (Van Elshocht et al., Journal of Vacuum Science and Technology B 27, 209, 2009). No measured shift was compared for Sm.", "limits": "There is no silicon channel, gate metal or fixed charge, and the layer was put at the interface by hand. The potentials have no explicit long-range electrostatics. PET-MAD's energies favour large dipoles more than r²SCAN's do, so it probably exaggerates differences between layers. The slab's free faces can set its gap. The melt's height is fixed by an assumed volume for each oxide, which the added thickness mostly repeats.", "note": "This is one small glass. Its step scatters from glass to glass by 0.6 to 1.2 V, depending on the layer, so only the mean of many is a prediction. A state's shares are as our DFT code divides it among the atoms, and another division would give other shares.", "caution": "Some of these results are doubtful; see the notes after them.", "zero_of_the_shifts": "The blank only adds HfO₂ to HfO₂, which should shift nothing, yet its vacuum step lies 0.26 ± 0.05 V from that of the stack with no layer, for an unknown cause. So the zero of these shifts is unsure by about that much, and those from the blank were mostly more negative than the measured ones.", "threshold_shift_of_all_cells_V": {"mean": -0.524, "standard_error": 0.077, "cells": 128, "mean_from_the_stack_with_no_layer": -0.259}, "r2SCAN": {"vacuum_step_hafnia_less_silica_eV": -1.063, "slab_gap_eV": 4.48, "highest_filled_state_shares": {"Si": 0.01, "O": 0.96, "Hf": 0.02, "Dy": 0.01, "Sm": 0.0}, "lowest_empty_state_shares": {"Si": 0.0, "O": 0.4, "Hf": 0.59, "Dy": 0.0, "Sm": 0.0}, "threshold_shift_V": -0.542, "largest_force_left_eV_per_angstrom": 0.075, "dopants": {"Dy": {"effective_coordination_number": 5.55, "oxygen_bond_angstrom": 2.282, "share_of_its_oxygens_on_Si": 0.5, "share_of_its_oxygens_on_Hf": 0.55}, "Sm": {"effective_coordination_number": 5.17, "oxygen_bond_angstrom": 2.316, "share_of_its_oxygens_on_Si": 0.75, "share_of_its_oxygens_on_Hf": 0.19}}, "Si_O_Si_bridges": 38, "oxygens_on_one_Si": 20, "O_O_bonds": 0}, "structure_from_the_learned_potentials": {"cell_angstrom": [10.5, 10.5, 30.0], "elements": "Si Si O O Si O O Si O Si Si Si O O O O Si Si O O O O Si O O O O O Si O Si O O O O O Si O Si O Si O O O O O O O O O Si O Si Si Si Si O Si O O O O O Si Si O O O O O O Si O Hf O Hf O O O O O O O O O Hf O Hf Hf O O O O O O Hf Hf O Hf Hf O O O O O O Hf Hf O Hf Hf Hf O O Hf O Hf O O Hf O Hf O O Hf Hf O Hf O O O O O O Hf O O O O Hf O Hf O O O O O Dy Sm Dy Sm O O Dy O O O O O Dy O Sm Sm O", "tags": "01100001000110100010110101011010010101101011100000010111000111101101010122212111112121121221121211112112222111212221222222221211222111221122111111111111111111111111", "positions_angstrom": [[4.136, 7.156, 6.666], [4.603, 9.653, 16.027], [8.712, 2.036, 14.001], [8.192, 3.64, 8.984], [0.783, 10.255, 6.318], [3.46, 0.611, 9.35], [5.888, 6.121, 8.885], [8.087, 5.271, 16.991], [10.328, 5.417, 8.263], [1.398, 2.364, 6.812], [1.23, 7.497, 6.237], [1.622, 0.557, 16.305], [5.109, 9.369, 14.472], [1.045, 3.868, 6.388], [3.354, 5.027, 11.246], [9.166, 0.664, 9.183], [3.33, 0.616, 7.743], [4.938, 7.411, 9.282], [8.996, 3.935, 16.991], [4.761, 0.127, 7.204], [6.462, 7.477, 17.1], [0.954, 1.428, 15.081], [5.347, 4.935, 7.863], [4.996, 2.994, 11.084], [4.253, 4.158, 8.772], [4.081, 7.419, 10.683], [7.31, 9.97, 7.419], [1.474, 6.555, 10.13], [8.543, 6.831, 11.169], [4.71, 5.647, 6.547], [8.658, 3.656, 10.536], [0.608, 2.029, 8.193], [0.932, 1.259, 5.683], [1.075, 0.745, 10.529], [3.703, 7.352, 8.225], [7.814, 2.712, 11.551], [5.804, 9.42, 7.488], [2.528, 2.833, 10.281], [7.709, 1.632, 12.761], [8.168, 1.87, 7.038], [10.468, 1.573, 9.614], [9.794, 10.191, 6.914], [6.07, 1.483, 12.978], [3.53, 0.99, 11.934], [9.138, 7.279, 12.627], [0.265, 6.257, 5.794], [1.03, 7.616, 7.867], [5.348, 8.243, 6.419], [2.071, 10.156, 7.336], [5.714, 8.797, 8.991], [7.937, 3.423, 7.411], [10.1, 2.886, 10.485], [8.584, 0.428, 7.661], [2.641, 1.24, 10.585], [3.832, 3.79, 10.288], [2.748, 6.558, 11.121], [6.418, 3.913, 7.234], [10.377, 4.962, 6.701], [2.784, 7.264, 5.809], [0.852, 8.779, 14.11], [7.092, 7.537, 11.262], [8.204, 0.082, 12.495], [1.739, 6.573, 15.699], [0.256, 6.779, 9.032], [4.658, 2.133, 12.463], [8.626, 5.178, 11.068], [2.973, 2.084, 7.113], [9.487, 7.337, 9.874], [0.846, 8.879, 5.467], [2.334, 6.854, 12.654], [8.918, 4.305, 6.456], [2.125, 5.469, 16.843], [3.57, 0.292, 24.469], [10.19, 7.289, 23.005], [6.056, 2.04, 22.705], [8.633, 5.491, 20.417], [6.054, 5.539, 22.713], [4.695, 7.212, 20.848], [4.713, 9.019, 19.072], [7.438, 7.256, 20.555], [8.421, 9.052, 14.829], [1.874, 8.966, 18.9], [0.805, 9.038, 22.713], [7.614, 5.613, 18.565], [0.802, 5.54, 22.719], [0.748, 7.324, 19.332], [7.449, 3.809, 20.488], [2.277, 2.04, 24.097], [5.906, 0.339, 19.055], [8.819, 3.788, 24.474], [8.779, 2.045, 22.51], [9.8, 8.816, 18.795], [9.937, 0.167, 20.753], [3.532, 2.047, 22.513], [7.36, 0.297, 20.695], [10.19, 3.79, 23.002], [3.388, 2.084, 20.388], [0.62, 4.725, 14.063], [0.454, 3.722, 18.846], [8.503, 2.0, 20.353], [6.055, 9.039, 22.71], [2.181, 3.726, 19.873], [9.958, 3.772, 20.8], [3.531, 9.038, 22.517], [3.568, 3.789, 24.472], [8.777, 5.538, 22.517], [2.276, 5.538, 24.102], [3.266, 9.119, 20.413], [3.022, 10.318, 15.781], [8.519, 9.088, 20.451], [2.276, 9.038, 24.1], [0.619, 0.117, 18.905], [8.819, 0.292, 24.464], [8.817, 7.289, 24.475], [7.525, 9.038, 24.098], [2.186, 7.202, 20.707], [10.193, 0.29, 22.997], [6.377, 3.788, 24.523], [3.527, 5.538, 22.515], [7.527, 2.04, 24.094], [3.567, 7.288, 24.47], [4.943, 0.29, 22.999], [6.38, 0.291, 24.523], [1.127, 3.788, 24.529], [3.469, 5.594, 20.27], [7.525, 5.538, 24.1], [2.18, 6.061, 18.379], [6.008, 7.436, 19.132], [1.13, 0.29, 24.523], [1.127, 7.291, 24.533], [6.377, 7.29, 24.526], [6.602, 4.893, 16.381], [4.614, 1.994, 18.857], [8.925, 6.498, 16.252], [4.939, 3.789, 22.998], [8.779, 9.036, 22.515], [4.6, 3.883, 20.806], [4.638, 0.326, 20.856], [0.805, 2.041, 22.71], [4.94, 7.287, 22.999], [4.51, 6.413, 14.323], [5.067, 6.271, 16.193], [9.949, 7.316, 20.913], [10.16, 5.586, 19.006], [4.057, 8.12, 16.4], [4.843, 5.747, 18.703], [7.264, 9.184, 18.804], [2.951, 8.211, 14.37], [10.192, 3.253, 15.258], [6.033, 3.737, 18.812], [10.34, 6.823, 14.352], [10.016, 1.952, 18.902], [5.57, 10.468, 16.991], [8.331, 8.592, 16.925], [3.947, 3.067, 13.531], [0.323, 10.109, 16.742], [3.551, 4.892, 16.325], [7.238, 1.869, 18.728], [1.129, 4.176, 16.939], [7.033, 8.806, 13.088], [1.85, 1.327, 17.721], [2.92, 4.881, 13.851], [9.958, 10.388, 14.097], [2.128, 0.485, 20.328]]}, "structure_after_r2SCAN": {"cell_angstrom": [10.5, 10.5, 30.0], "elements": "Si Si O O Si O O Si O Si Si Si O O O O Si Si O O O O Si O O O O O Si O Si O O O O O Si O Si O Si O O O O O O O O O Si O Si Si Si Si O Si O O O O O Si Si O O O O O O Si O Hf O Hf O O O O O O O O O Hf O Hf Hf O O O O O O Hf Hf O Hf Hf O O O O O O Hf Hf O Hf Hf Hf O O Hf O Hf O O Hf O Hf O O Hf Hf O Hf O O O O O O Hf O O O O Hf O Hf O O O O O Dy Sm Dy Sm O O Dy O O O O O Dy O Sm Sm O", "tags": "01100001000110100010110101011010010101101011100000010111000111101101010122212111112121121221121211112112222111212221222222221211222111221122111111111111111111111111", "positions_angstrom": [[4.136, 7.156, 6.666], [4.846, 9.765, 15.646], [8.753, 2.041, 13.779], [8.192, 3.64, 8.984], [0.783, 10.255, 6.318], [3.46, 0.611, 9.35], [5.888, 6.121, 8.885], [8.374, 5.497, 16.655], [10.328, 5.417, 8.263], [1.398, 2.364, 6.812], [1.23, 7.497, 6.237], [1.881, 0.662, 15.815], [5.336, 9.407, 14.104], [1.045, 3.868, 6.388], [3.413, 5.0, 11.178], [9.166, 0.664, 9.183], [3.33, 0.616, 7.743], [4.938, 7.411, 9.282], [9.243, 4.148, 16.84], [4.761, 0.127, 7.204], [6.773, 7.69, 16.6], [1.219, 1.511, 14.576], [5.347, 4.935, 7.863], [4.985, 2.882, 11.014], [4.253, 4.158, 8.772], [4.05, 7.428, 10.661], [7.31, 9.97, 7.419], [1.446, 6.497, 10.117], [8.507, 6.916, 10.998], [4.71, 5.647, 6.547], [8.681, 3.73, 10.51], [0.608, 2.029, 8.193], [0.932, 1.259, 5.683], [1.044, 0.735, 10.56], [3.703, 7.352, 8.225], [7.727, 2.893, 11.495], [5.804, 9.42, 7.488], [2.508, 2.807, 10.289], [7.75, 1.663, 12.552], [8.168, 1.87, 7.038], [10.453, 1.579, 9.611], [9.794, 10.191, 6.914], [6.148, 1.327, 12.791], [3.522, 0.902, 11.908], [9.136, 7.518, 12.37], [0.265, 6.257, 5.794], [1.03, 7.616, 7.867], [5.348, 8.243, 6.419], [2.071, 10.156, 7.336], [5.714, 8.797, 8.991], [7.937, 3.423, 7.411], [10.085, 2.879, 10.508], [8.584, 0.428, 7.661], [2.627, 1.212, 10.585], [3.842, 3.725, 10.26], [2.754, 6.507, 11.052], [6.418, 3.913, 7.234], [10.377, 4.962, 6.701], [2.784, 7.264, 5.809], [1.157, 8.873, 13.699], [7.027, 7.526, 11.075], [8.321, 0.214, 12.044], [2.039, 6.657, 15.366], [0.256, 6.779, 9.032], [4.715, 1.997, 12.395], [8.731, 5.27, 10.987], [2.973, 2.084, 7.113], [9.462, 7.425, 9.73], [0.846, 8.879, 5.467], [2.318, 6.79, 12.561], [8.918, 4.305, 6.456], [2.427, 5.588, 16.528], [3.876, 0.503, 24.002], [10.496, 7.501, 22.539], [6.362, 2.251, 22.239], [8.917, 5.729, 19.977], [6.36, 5.75, 22.246], [5.024, 7.401, 20.38], [5.021, 9.217, 18.63], [7.734, 7.499, 20.162], [8.665, 9.276, 14.418], [2.187, 9.162, 18.456], [1.111, 9.249, 22.246], [7.884, 5.976, 18.17], [1.108, 5.752, 22.252], [1.064, 7.535, 18.922], [7.763, 4.025, 19.958], [2.583, 2.252, 23.631], [6.198, 0.536, 18.586], [9.125, 4.0, 24.007], [9.085, 2.256, 22.043], [10.116, 9.009, 18.358], [10.245, 0.38, 20.293], [3.838, 2.258, 22.047], [7.658, 0.503, 20.235], [10.496, 4.001, 22.536], [3.706, 2.302, 19.925], [0.738, 4.697, 13.749], [0.71, 3.932, 18.467], [8.792, 2.194, 19.878], [6.361, 9.25, 22.244], [2.475, 3.908, 19.435], [10.244, 3.978, 20.359], [3.837, 9.249, 22.05], [3.874, 4.0, 24.005], [9.083, 5.75, 22.05], [2.582, 5.75, 23.636], [3.575, 9.336, 19.951], [3.277, 10.398, 15.335], [8.828, 9.304, 19.995], [2.582, 9.249, 23.634], [0.932, 0.312, 18.434], [9.125, 0.503, 23.997], [9.123, 7.501, 24.009], [7.831, 9.249, 23.632], [2.505, 7.424, 20.287], [10.499, 0.501, 22.53], [6.683, 4.0, 24.057], [3.833, 5.75, 22.049], [7.833, 2.252, 23.627], [3.873, 7.5, 24.004], [5.249, 0.501, 22.532], [6.686, 0.503, 24.057], [1.433, 3.999, 24.063], [3.792, 5.807, 19.816], [7.831, 5.749, 23.634], [2.488, 6.228, 18.025], [6.344, 7.646, 18.69], [1.436, 0.502, 24.057], [1.433, 7.503, 24.066], [6.683, 7.501, 24.059], [6.912, 5.04, 16.039], [4.923, 2.2, 18.384], [9.224, 6.651, 15.86], [5.245, 4.0, 22.532], [9.085, 9.247, 22.049], [4.921, 4.096, 20.323], [4.949, 0.54, 20.39], [1.111, 2.253, 22.244], [5.246, 7.499, 22.533], [4.729, 6.475, 14.012], [5.349, 6.421, 15.871], [10.252, 7.542, 20.469], [10.456, 5.818, 18.598], [4.308, 8.243, 16.081], [5.153, 5.975, 18.215], [7.57, 9.38, 18.341], [3.215, 8.25, 14.057], [10.293, 3.246, 15.013], [6.336, 3.915, 18.3], [10.618, 6.875, 13.916], [10.32, 2.139, 18.441], [5.818, 10.636, 16.546], [8.68, 8.776, 16.48], [4.109, 2.908, 13.525], [0.596, 10.237, 16.314], [3.856, 4.98, 16.063], [7.544, 2.046, 18.245], [1.411, 4.322, 16.567], [7.177, 8.966, 12.815], [2.127, 1.483, 17.196], [3.089, 4.806, 13.728], [10.256, 10.495, 13.444], [2.447, 0.705, 19.834]]}, "notes_on_the_results": {"known_limit": "Where our DFT code holds a lanthanide's 4f shell in the core, it uses pslibrary's PAW files with an added f projector. That projector was set by agreement with VASP, so a repeat in VASP isn't wholly independent. "}, "run_times": ["melt and quench of 2 cells with the learned potential PET-MAD, 64 runs (164 atoms): 3,714 to 6,602 s each on 4 vCPUs (AMD EPYC).", "r²SCAN relaxation in our DFT code, 128 runs (164 atoms): 125 to 1,239 s each on 16 vCPUs (AMD EPYC, Intel Xeon).", "HSE06 single point in our DFT code, 4 runs (164 atoms): 522 to 854 s each on 16 vCPUs (AMD EPYC, Intel Xeon)."]}